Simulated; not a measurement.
{"property": "binding of a point defect to a dislocation", "host": "AlSb", "host_structure": "zinc-blende", "dislocation": "90° Shockley partial", "burgers_vector": "1/6⟨112⟩, 2.52 Å long", "line": "⟨110⟩", "glide_plane": "{111}", "core": "Al core", "form": "glide set, with the double-period reconstruction", "defect": "interstitial H", "series": ["Interstitials at the 90° Shockley partial (Al core; double period) in AlSb, by defect", "Interstitial H at the dislocations of AlSb, by dislocation"], "definition": "The defect's energy in the perfect crystal less that at its best place found at the core, each over the same cell without it, so that a positive value means attraction. The defect is defined by the atoms added and removed, and may take any shape. The main value has the Fermi level at the middle of each method's own gap, and on each side the charge that HSE06 makes stable there, among those found. The cores' own bands keep their filling.", "cell": "A periodic cell of 576 atoms, 17.5 Å long along the line, has two straight dislocations of opposite sign, joined by a ribbon of intrinsic stacking fault. Each lies 21 Å from the nearest other, and the cell was strained to cancel its mean stress, except along the line. The two cores are chemically unlike, and can carry opposite charges, which shifts each one's electrostatic potential. One dislocation takes the defect.", "method": "Plane-wave PAW DFT in our DFT code, at 0 K, with no vibrations or spin–orbit coupling. Every run has a cutoff of 330 eV (the middle of its fade, and below the program's default for many elements), with our DFT code's larger frozen core for Sb, and Gaussian smearing of 0.01 eV. r²SCAN relaxed the structures, at its own lattice. The values in HSE06 and a dielectric-dependent r²SCAN hybrid (9.7% exact exchange, which is 1/ε∞ in r²SCAN) are single points on those. Each supercell's energy follows our DFT code's search for lower electronic states, magnetic ones included. The reference is a perfect supercell of 576 atoms with the same length along the line. Forces are under 0.02 eV/Å, at the k-point (¼, ¼, ¼). Charged cells have Kumagai and Oba's correction, with r²SCAN's static permittivity (a mean of 11.6), and the two cells are aligned by the potential at the atoms farthest from the cores. A charge counts only where our own test finds its carriers bound to the defect, and not spread through the cell or along a core. A carrier that only a hybrid's own relaxation would trap is missed.", "search": "At the core the learned potential PET-MAD made 96 relaxations, from unlike hollows and other places and from random leaps. At each charge of the main search another learned potential relaxed 76 starts. DFT relaxed 16 structures: the lowest of those, and at other charges its own lowest and some with a bond opened, and some for their likeness to the crystal's best. The perfect crystal was searched likewise, with 14 in DFT.", "known_errors": "This kind of calculation missed its small check against measurements. In Si, r²SCAN binds neutral O 44% and neutral B 90% more strongly than measured, and neutral Au 53% more weakly, though measurements average over sites. A weaker check of sites, mostly against images of nitride alloys, passed with 9 of 10: in eight cases in GaN, AlN and diamond (four from one experiment) r²SCAN puts the solute on the observed side of the core, as its size alone would, and in GaN it picks the dislocation that gathers more Al, but not the one that gathers more Mg. Binding energies in other hosts, and the charge levels, are unchecked. In 15 repeats, a cell with 1.8 times the atoms changed r²SCAN's binding by 0.025 eV (3%) on average, and by up to 0.08 eV (20%) for a charged dopant in GaAs. In 5, a longer line changed it by 0.016 eV (1%) on average. In 29 random cases, two searches from different seeds, one twice as wide and neither with exchanges of atoms, gave main values within 0.05 eV in 25. For a vacancy and an interstitial in SiC they differed by 0.6 and 0.7 eV (19 and 66%). In 6 cases the energy at some charge differed by over 0.1 eV, so the other charges and the levels are less sure. On 67 bindings in 14 semiconductors, r²SCAN in VASP differed by 0.024 eV (2%) on average, and at most by 0.18 eV (43%), for Cu in InP. That leaves out five in which VASP ended in another spin state, and those in which it gave no value. In 58 tests of r²SCAN, PBEsol and RPBE on small cells, these settings gave forces within 0.5% of those at 600 eV with the default cores.", "doubts": ["A charged defect's binding here includes the electrostatic potential of a charged line, which depends on the distance to the other core, and in a real crystal on its screening."], "charge": {"at_the_core": 1, "in_the_perfect_crystal": -1}, "binding_energy_eV": {"r²SCAN": 1.28, "HSE06": 1.38, "dielectric-dependent r²SCAN hybrid": 1.39}, "agreement": "All find attraction. They span 0.11 eV, or 8% of their mean size.", "by_charge": {"+3": {"r²SCAN at the core": "2 Al at 1.70–1.72 Å, 0.0 μB, but not stable while the clean core is neutral, so the core itself may hold these carriers", "r²SCAN in the perfect crystal": "leaves holes in a band"}, "+2": {"r²SCAN at the core": "2 Al at 1.69–1.72 Å, 1.0 μB, but not stable while the clean core is neutral, so the core itself may hold these carriers", "r²SCAN in the perfect crystal": "not calculated"}, "+1": {"r²SCAN at the core": "2 Al at 1.69–1.72 Å, 0.0 μB", "r²SCAN in the perfect crystal": "1 Sb + 1 Al at 1.77–1.78 Å, 0.0 μB", "binding_eV": {"r²SCAN": 1.83, "HSE06": 1.8}}, "0": {"r²SCAN at the core": "changes the other dislocation's bonds, probably by passing carriers to it", "r²SCAN in the perfect crystal": "1 Al + 1 Sb at 1.64–2.03 Å, 1.0 μB"}, "−1": {"r²SCAN at the core": "2 Al at 1.74–1.87 Å, 0.0 μB", "r²SCAN in the perfect crystal": "2 Al at 1.84 Å, 0.0 μB", "binding_eV": {"r²SCAN": -0.1, "HSE06": -0.11}}, "−3": {"r²SCAN at the core": "not calculated", "r²SCAN in the perfect crystal": "leaves electrons in a band"}}, "charge_levels": {"about": "Transitions between the charges that count, in eV above the perfect crystal's valence edge, so with no shallow, hydrogen-like ones. HSE06 has only the charges that r²SCAN makes stable, or nearly so, in or near its gap, at the core or in the crystal. The core's are given only within the window in which the clean core stays neutral, as judged by the clean array's bands and by opening a bond to trap two carriers.", "r²SCAN": {"crystal's_gap": 1.52, "in_the_perfect_crystal": {"+1/−1": 0.48}, "window": [0.31, 0.85], "at_the_core": "none found", "binding_eV_with_the_Fermi_level_at_the_window's_ends": [1.83, 1.09]}, "HSE06": {"crystal's_gap": 1.79, "in_the_perfect_crystal": {"+1/−1": 0.69}, "window": [0.37, 1.15], "at_the_core": "none found", "binding_eV_with_the_Fermi_level_at_the_window's_ends": [1.8, 0.87]}}, "by_place": {"about": "r²SCAN's binding at each unlike place that it relaxed, with the charge +1 there and in the perfect crystal.", "columns": ["x from the core's middle (Å)", "y", "the clean site's volume (% over the crystal's)", "nearest atoms", "binding (eV)"], "rows": [[1.9, 0.3, -0.8, "2 Al at 1.69–1.72 Å", 1.83], [-1.9, 0.3, -1.3, "2 Al at 1.68–1.72 Å", 1.83], [0.4, -0.5, 0.6, "1 Sb + 1 Al at 1.80–1.90 Å", 0.75], [-1.3, -3.6, 4.6, "1 Sb + 1 Al at 1.81–1.95 Å", 0.46]]}, "structures_in_r²SCAN": {"about": "Of the main states. Atoms are given in Å from the guest, with z along the line, and at the core y normal to {111}. The crystal's nearest neighbours are 2.68 Å apart. An interstitial's clean site is the six nearest atoms of the clean cell. A Löwdin charge depends on its basis, and suits only a comparison of the two places.", "clean_core": {"period_ang": 8.74, "in_8.74_ang_of_line": {"rings_of_3_4_5_or_7_atoms": {"5": 4, "7": 8}, "atoms_without_their_four_usual_neighbours": {"Al bonded to 1 Al and 3 Sb": 4}}, "shortest_and_longest_bonds_ang": {"Al–Sb": [2.62, 2.8], "Al–Al": [2.6, 2.6]}, "least_and_greatest_bond_angle_deg": [91, 136]}, "at_the_core": {"ang_from_the_core's_middle": 1.9, "side": "level with its middle", "clean_site's_Voronoi_volume_percent_over_the_crystal's": -0.8, "electron's_potential_energy_at_the_clean_site_over_the_far_atoms'_eV": 0.57, "nearest_atoms": "2 Al at 1.69–1.72 Å", "host_atoms_that_moved_over_0.3_bonds": 0, "Lowdin_charge_e": -0.21, "moment_added_to_the_cell_muB": 0.0, "charge_correction_eV": 0.06, "atoms": ["H 0.00 0.00 0.00", "Al 1.60 0.13 -0.53", "Al -1.49 0.09 0.85", "Sb -2.73 -1.03 -1.20", "Sb 2.69 -1.07 1.54", "Sb 1.76 2.73 -0.77", "Sb -1.95 2.66 1.32", "Sb -1.09 -1.03 3.26", "Sb 2.42 -1.00 -2.81", "Al 0.53 3.57 1.42", "Al 1.41 -0.14 3.67", "Al -2.08 -3.64 -0.86", "Sb -1.96 2.59 -3.06", "Al 2.09 -3.70 1.40", "Al -2.69 0.08 -3.72", "Al 0.52 3.46 -3.02", "Sb 1.69 2.53 3.58", "Sb -0.56 -4.50 1.27", "Al -3.15 3.53 -0.88"]}, "in_the_perfect_crystal": {"nearest_atoms": "2 Al at 1.84 Å", "host_atoms_that_moved_over_0.3_bonds": 0, "Lowdin_charge_e": -0.22, "moment_added_to_the_cell_muB": 0.0, "charge_correction_eV": 0.06, "atoms": ["H 0.00 0.00 0.00", "Al -0.11 1.82 0.20", "Al 0.83 -0.83 -1.42", "Sb 1.21 1.70 -2.08", "Al -2.76 -1.15 0.30", "Al 1.13 -1.15 2.56", "Sb -1.51 -2.03 -1.88", "Sb 2.39 -2.03 0.38", "Sb -2.76 1.51 0.29", "Sb 1.14 1.51 2.53", "Sb -1.42 -2.01 2.47"]}}, "run_times": ["r²SCAN relaxation of the host alone in the dipole's cell, with a search for lower electronic states, in our DFT code (576 atoms): 659 s on 32 vCPUs (AMD EPYC).", "a search of a defect's sites and shapes, with the learned potential PET-MAD, 2 runs (576 atoms): 290 to 651 s each on 16 vCPUs (AMD EPYC).", "r²SCAN relaxation of the defect in the dipole's cell, with a search for lower electronic states, in our DFT code, 16 runs (577 atoms): 36 to 236 s each on one H100.", "relaxations with a learned potential, and not DFT, 10 runs (577 atoms): 13 to 16 s each on one shared H100.", "r²SCAN relaxation of the host after the guest has left, in the dipole's cell, with a search for lower electronic states, in our DFT code, 2 runs (576 atoms): 39 to 61 s each on one H100.", "HSE06 single point of the defect in the dipole's cell, with a search for lower electronic states, in our DFT code, 4 runs (577 atoms): 63 to 68 s each on one H100.", "HSE06 single point of the host alone in the dipole's cell, with a search for lower electronic states, in our DFT code (576 atoms): 63 s on one H100.", "r²SCAN relaxation of carriers that the clean core traps, in the dipole's cell, with a search for lower electronic states, in our DFT code, 2 runs (576 atoms): 35 to 84 s each on one H100.", "HSE06 single point of carriers that the clean core traps, in the dipole's cell, with a search for lower electronic states, in our DFT code (576 atoms): 69 s on one H100.", "dielectric-dependent r²SCAN hybrid single point of the defect in the dipole's cell, with a search for lower electronic states, in our DFT code (577 atoms): 95 s on one H100.", "dielectric-dependent r²SCAN hybrid single point of the host alone in the dipole's cell, with a search for lower electronic states, in our DFT code (576 atoms): 90 s on one H100.", "r²SCAN relaxation of the host alone in the perfect supercell, with a search for lower electronic states, in our DFT code (576 atoms): 31 s on one H100.", "r²SCAN relaxation of the defect in the perfect supercell, with a search for lower electronic states, in our DFT code, 13 runs (577 atoms): 36 to 71 s each on one H100.", "r²SCAN relaxation of the defect in the perfect supercell, with a search for lower electronic states, in our DFT code (577 atoms): 2,319 s on 32 vCPUs (AMD EPYC 9755).", "HSE06 single point of the defect in the perfect supercell, with a search for lower electronic states, in our DFT code, 2 runs (577 atoms): 66 s each on one H100.", "HSE06 single point of the host alone in the perfect supercell, with a search for lower electronic states, in our DFT code (576 atoms): 67 s on one H100.", "dielectric-dependent r²SCAN hybrid single point of the defect in the perfect supercell, with a search for lower electronic states, in our DFT code (577 atoms): 94 s on one H100.", "dielectric-dependent r²SCAN hybrid single point of the host alone in the perfect supercell, with a search for lower electronic states, in our DFT code (576 atoms): 93 s on one H100."]}